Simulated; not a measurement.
{"formula": "HfZr4Ru5", "space_group": "P4/mmm", "property": "Bader charges", "method": {"name": "r²SCAN, with Bader's analysis of the density", "program": "our DFT code", "known_error": "In our tests on over 100 crystals, our DFT code's and VASP's mean charges of an element differed by 0.01 e in the median, and by about 0.3 e at most, in perchlorates, where our DFT code's match a calculation with all the electrons."}, "notes": ["A Bader charge is not an oxidation state: in a salt it's usually smaller, and in an alloy it also counts how the atoms share the space.", "Our own script averages the atoms' charges, and gives any maximum of the density on a bond between two like atoms of a non-metal or metalloid to those atoms.", "Electrons between the atoms, as in an electride, count as an atom's unless the density has a maximum there.", "The values leave out spin–orbit coupling."], "values": {"mean_charges_e": {"Hf": 1.57, "Zr": 1.55, "Ru": -1.56}, "mean_basin_volumes_Å3": {"Hf": 13.0, "Zr": 13.0, "Ru": 21.4}}, "structure": {"cell": {"a": 3.252, "c": 16.275}, "sites": [["Hf", "1a", 0, 0, 0], ["Zr", "2g", 0, 0, 0.1994], ["Zr", "2g", 0, 0, 0.3998], ["Ru", "1d", 0.5, 0.5, 0.5], ["Ru", "2h", 0.5, 0.5, 0.0985], ["Ru", "2h", 0.5, 0.5, 0.2993]], "relaxed_in": "r²SCAN", "starting_structure": "a calculated one from the Open Quantum Materials Database"}, "ground_state": {"method": "r²SCAN", "program": "our DFT code", "energy_above_hull_meV_per_atom": 1, "magnetic_order": "none"}, "run_times": {"this_property": ["Our DFT code, r²SCAN single point with Bader charges (10 atoms, 484 k-points): 27 s on 4 vCPUs (AMD EPYC)."]}}